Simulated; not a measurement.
{"material": "amorphous Hf₆₂Al₃₈ oxynitride with 40% N", "family": "amorphous high-κ oxides", "design": {"base": "Al", "second": "Hf", "second_percent": 62, "third": null, "third_percent": 0, "fourth": null, "fourth_percent": 0, "nitrogen": 40}, "nominal_atomic_percent": {"Al": 15.15, "Hf": 24.72, "N": 24.05, "O": 36.08}, "method": "One cell of this glass, which learned potentials quenched from the melt and DFT then relaxed. One cell's values scatter about the glass's. Springs kept the hot anions from pairing. So fast a quench leaves more disorder than a real glass has, and the composition may really crystallise or unmix. VASP then calculated the cells in r²SCAN+rVV10 at one k-point, without spin. A cell counts as relaxed if no force is over 0.15 eV/Å. A learned potential proposes how the ions follow a strain or a field, and directions in which it slides are pinned. That can leave one cell's modulus a fifth too high. The moduli are Voigt's averages, an upper bound. Neighbours are counted within 1.32 times the cation's usual distance to its three nearest anions, and their means are over the cations. The mean bond length averages each kind of bond's median. The formation energy is from the elements' crystals and molecules, whose runs had their own cutoff and k-meshes, with no correction. The electrons' responses are plain r²SCAN's. The spectrum is of independent electrons on a finer mesh, with the empty bands raised by HSE06's shift. Tauc's line is fitted where α is 30,000 to 200,000 per cm, and no gap is given where it ends well below the cells' lowest transitions. The index is at 633 nm, from ε∞ in a finite field, with that spectrum's dispersion.", "check_against_measurements": {"summary": "Against measurements on dense films and bulk glasses of oxides and oxynitrides, this method's mean error, and its root-mean-square error in a change, were: density 1% low and 5% (45 cases); Young's modulus 18% low and 21% (29 cases); index 1% high and 3% (34 cases); dielectric constant κ 3% low and 37% (76 cases); Tauc gap 13% low and 23% (31 cases, and 1 with no value). Over amorphous materials of all sorts, they were 1% high and 2% for 50 bond lengths, and 1% high and 13% for 53 coordination numbers. No formation energy or thermal conductivity was compared.", "properties": {"density": {"bar": "met", "least_change_taken_as_resolved": "12%"}, "Young's modulus": {"bar": "missed, with an error in a change of 21% (23% among films), against a bar of 11% and 64% for predicting no change", "least_change_taken_as_resolved": "26%"}, "refractive index": {"bar": "missed, with an error in a change of 4.1% among films, against a bar of 3.5% and 19% for predicting no change", "least_change_taken_as_resolved": "7%"}, "dielectric constant κ": {"bar": "missed, with an error in a change of 37% (45% among films), against a bar of 15% and 90% for predicting no change", "least_change_taken_as_resolved": "57%"}, "Tauc gap": {"bar": "missed, with an error in a change of 23%, against a bar of 9% and 39% for predicting no change", "least_change_taken_as_resolved": "26%"}, "mean bond length": {"bar": "missed, with an error in a change of 2.7% among films, against a bar of 2% and 22% for predicting no change", "least_change_taken_as_resolved": "4%"}, "mean coordination number": {"bar": "missed, with an error in a change of 13% (15% among films), against a bar of 10% and 69% for predicting no change", "least_change_taken_as_resolved": "17%"}}}, "atoms_in_the_cell": {"Al": 15, "Hf": 26, "N": 25, "O": 37}, "density_g_per_cm3": 7.986, "youngs_modulus_gpa": 178.68, "mean_coordination": 5.463, "mean_bond_length_angstrom": 2.051, "formation_energy_ev_per_atom": -2.716, "static_dielectric_constant": 17.363, "refractive_index": 2.255, "tauc_gap_ev": 3.045, "bulk_modulus_gpa": 139.488, "shear_modulus_gpa": 69.444, "electronic_dielectric_constant": 4.832, "hse06_gap_between_levels_at_gamma_ev": 3.368, "failures": [], "structure_from_the_learned_potential": {"cubic_cell_side_angstrom": 10.76, "positions_angstrom": {"Al": [[0.458, 5.618, 7.407], [2.04, 0.655, 9.767], [1.912, 3.788, 9.789], [4.743, 2.447, 3.3], [5.126, 5.063, 9.862], [9.561, 2.972, 10.393], [7.069, 2.846, 0.755], [5.57, 3.66, 6.142], [0.297, 10.208, 3.703], [0.426, 8.453, 5.699], [4.37, 3.619, 1.027], [7.311, 9.86, 2.846], [7.524, 7.042, 4.363], [5.38, 8.827, 5.331], [4.542, 0.254, 1.535]], "Hf": [[7.628, 5.901, 7.651], [2.724, 3.38, 7.014], [2.11, 6.871, 9.707], [1.807, 2.245, 2.193], [9.044, 3.2, 6.78], [2.318, 8.437, 3.06], [10.564, 5.301, 4.42], [2.432, 10.623, 6.327], [7.068, 8.885, 7.819], [10.276, 0.041, 0.872], [4.176, 6.435, 7.097], [10.237, 9.02, 8.691], [8.689, 0.03, 5.699], [10.293, 7.491, 2.071], [4.571, 7.823, 1.007], [1.997, 5.399, 2.076], [4.492, 5.621, 3.958], [9.875, 5.84, 9.955], [7.598, 5.48, 1.887], [0.577, 2.503, 4.962], [7.604, 8.418, 0.162], [7.928, 0.794, 8.928], [4.19, 9.212, 8.829], [8.875, 2.167, 3.095], [4.773, 1.57, 9.152], [5.659, 0.965, 6.179]], "N": [[9.457, 4.981, 7.958], [0.801, 6.383, 0.624], [0.789, 4.158, 6.206], [8.955, 6.367, 3.384], [6.008, 10.66, 8.498], [8.236, 7.543, 9.021], [3.104, 0.027, 8.283], [2.262, 5.101, 8.437], [0.616, 9.309, 2.102], [8.765, 9.995, 7.649], [7.967, 0.523, 3.792], [0.279, 7.102, 8.77], [4.052, 4.743, 5.861], [0.981, 6.753, 3.355], [0.972, 3.905, 3.208], [3.882, 4.008, 2.787], [5.675, 5.722, 8.308], [1.698, 9.413, 4.715], [9.364, 3.494, 4.692], [2.288, 1.763, 5.784], [3.553, 6.788, 2.503], [5.68, 2.385, 4.787], [0.158, 1.202, 3.175], [8.971, 1.753, 0.903], [4.751, 2.473, 7.346]], "O": [[3.917, 6.093, 10.673], [3.48, 1.222, 2.766], [2.143, 2.304, 8.892], [2.441, 3.685, 0.747], [6.777, 9.892, 5.951], [6.166, 10.089, 1.485], [4.337, 7.358, 5.141], [6.439, 5.745, 3.72], [6.598, 8.53, 3.897], [8.804, 10.06, 10.235], [10.124, 1.373, 6.15], [3.8, 9.425, 2.086], [6.653, 2.085, 9.93], [0.152, 6.751, 5.992], [5.791, 8.467, 9.981], [1.113, 1.336, 0.525], [7.227, 4.198, 6.554], [0.186, 4.006, 10.167], [7.618, 1.553, 6.865], [5.971, 4.513, 0.642], [4.308, 3.479, 9.962], [0.715, 9.447, 7.137], [0.591, 10.245, 9.866], [7.529, 7.217, 6.149], [5.431, 2.104, 1.563], [3.707, 0.626, 10.735], [2.947, 7.754, 8.003], [4.304, 10.281, 5.508], [8.441, 4.33, 0.066], [9.309, 2.263, 8.78], [5.205, 8.323, 7.18], [9.87, 9.339, 4.795], [6.465, 7.135, 1.353], [7.541, 3.522, 2.383], [3.12, 8.534, 10.44], [8.852, 6.8, 0.711], [8.686, 9.131, 1.893]]}}, "structure_relaxed_by_dft": {"cubic_cell_side_angstrom": 10.758, "positions_angstrom": {"Al": [[0.465, 5.615, 7.403], [2.041, 0.648, 9.774], [1.924, 3.789, 9.786], [4.738, 2.442, 3.304], [5.11, 5.071, 9.86], [9.57, 2.967, 10.382], [7.078, 2.839, 0.748], [5.569, 3.647, 6.138], [0.287, 10.214, 3.704], [0.429, 8.463, 5.696], [4.378, 3.62, 1.027], [7.311, 9.852, 2.847], [7.522, 7.036, 4.358], [5.379, 8.825, 5.333], [4.544, 0.256, 1.533]], "Hf": [[7.633, 5.899, 7.663], [2.738, 3.378, 7.016], [2.099, 6.886, 9.703], [1.816, 2.247, 2.187], [9.021, 3.199, 6.781], [2.315, 8.448, 3.058], [10.585, 5.302, 4.427], [2.429, 10.609, 6.333], [7.061, 8.875, 7.808], [10.283, 0.048, 0.869], [4.159, 6.442, 7.101], [10.232, 9.016, 8.687], [8.691, 0.027, 5.71], [10.28, 7.498, 2.079], [4.567, 7.82, 1.014], [2.012, 5.401, 2.07], [4.498, 5.611, 3.964], [9.881, 5.833, 9.967], [7.594, 5.479, 1.871], [0.6, 2.505, 4.965], [7.598, 8.409, 0.168], [7.93, 0.795, 8.931], [4.19, 9.213, 8.834], [8.86, 2.172, 3.099], [4.764, 1.583, 9.158], [5.65, 0.953, 6.197]], "N": [[9.458, 4.968, 7.938], [0.789, 6.38, 0.611], [0.813, 4.164, 6.19], [8.955, 6.374, 3.376], [5.996, 10.66, 8.496], [8.238, 7.536, 9.022], [3.104, 0.028, 8.289], [2.276, 5.104, 8.43], [0.602, 9.32, 2.098], [8.75, 9.994, 7.651], [7.974, 0.518, 3.788], [0.273, 7.094, 8.754], [4.06, 4.737, 5.864], [0.985, 6.751, 3.334], [0.996, 3.907, 3.21], [3.888, 4.003, 2.779], [5.659, 5.756, 8.31], [1.695, 9.42, 4.716], [9.365, 3.508, 4.688], [2.294, 1.752, 5.787], [3.558, 6.791, 2.518], [5.678, 2.37, 4.794], [0.155, 1.211, 3.164], [8.955, 1.757, 0.898], [4.747, 2.475, 7.353]], "O": [[3.897, 6.082, 10.695], [3.483, 1.215, 2.764], [2.161, 2.3, 8.895], [2.432, 3.682, 0.747], [6.772, 9.893, 5.953], [6.161, 10.092, 1.496], [4.348, 7.347, 5.144], [6.439, 5.743, 3.709], [6.593, 8.528, 3.901], [8.818, 10.047, 10.234], [10.114, 1.384, 6.129], [3.794, 9.427, 2.077], [6.652, 2.095, 9.919], [0.187, 6.757, 5.985], [5.785, 8.484, 10.0], [1.107, 1.351, 0.517], [7.211, 4.195, 6.571], [0.194, 4.002, 10.148], [7.613, 1.545, 6.879], [5.976, 4.515, 0.631], [4.295, 3.484, 9.966], [0.699, 9.46, 7.136], [0.598, 10.231, 9.877], [7.51, 7.202, 6.146], [5.431, 2.1, 1.553], [3.698, 0.61, 10.734], [2.935, 7.773, 8.001], [4.3, 10.274, 5.503], [8.451, 4.329, 0.067], [9.319, 2.249, 8.773], [5.191, 8.329, 7.172], [9.865, 9.332, 4.798], [6.458, 7.121, 1.344], [7.53, 3.524, 2.379], [3.12, 8.524, 10.447], [8.856, 6.8, 0.71], [8.675, 9.121, 1.89]]}}, "run_times": ["melt and quench on the learned potential PET-MAD-S 1.6 (with VASP's single points, to correct its pressure), 6 runs (98 to 103 atoms): 3,228 to 7,505 s each on 4 vCPUs (AMD EPYC, Intel Xeon).", "r²SCAN+rVV10 relaxation in VASP, 6 runs (98 to 103 atoms): 391 to 575 s each on 16 vCPUs (AMD EPYC).", "r²SCAN response to a field in VASP, 4 runs (98 to 103 atoms): 714 to 1,547 s each on 16 vCPUs (AMD EPYC, Intel Xeon).", "r²SCAN+rVV10 force constants in VASP, 4 runs (98 to 103 atoms): 520 to 853 s each on 16 vCPUs (AMD EPYC, Intel Xeon).", "r²SCAN+rVV10 elastic constants in VASP, 6 runs (98 to 103 atoms): 866 to 2,232 s each on 16 vCPUs (AMD EPYC).", "HSE06 levels in VASP, 4 runs (98 to 103 atoms): 143 to 250 s each on 16 vCPUs (AMD EPYC, Intel Xeon).", "r²SCAN optical spectrum in VASP, 4 runs (98 to 103 atoms): 778 to 1,155 s each on 16 vCPUs (AMD EPYC)."]}